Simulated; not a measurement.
{"material": "amorphous Ti₅₉Al₁₈Zr₁₈Si₅ oxide", "nominal_atomic_percent": {"Al": 6.19, "O": 65.64, "Si": 1.72, "Ti": 20.27, "Zr": 6.19}, "how_its_cells_were_made": "The learned potential PET-MAD-S 1.6 cooled 6 melts of about 99 atoms (starting temperature 2700 to 3500 K) at 60 to 77 K/ps, with its pressure corrected to DFT's, to 45% of their starting temperature, and then to 300 K in a few ps. VASP, in r²SCAN+rVV10 without spin, then relaxed each glass's atoms and volume at 0 K. Springs kept the hot anions from pairing. So fast a quench leaves more disorder than a real glass has, and the composition may really crystallise or unmix.", "cell": "Number 6 of 6. One cell's values scatter about the glass's.", "atoms_in_the_cell": {"Al": 6, "O": 65, "Si": 2, "Ti": 20, "Zr": 6}, "structure": {"method": "A learned potential's quench, last relaxed in r²SCAN+rVV10 by our DFT code.", "cubic_cell_side_angstrom": 10.447, "positions_angstrom": {"Al": [[8.6, 9.22, 5.46], [4.04, 7.47, 4.5], [6.34, 3.02, 2.84], [5.65, 8.93, 1.91], [2.61, 9.48, 1.49], [7.65, 9.03, 9.78]], "O": [[0.12, 2.0, 3.25], [8.97, 2.57, 5.13], [10.13, 8.12, 5.26], [3.41, 0.78, 3.69], [8.05, 7.75, 6.48], [3.15, 1.1, 7.87], [5.89, 1.28, 8.95], [10.37, 5.45, 4.36], [1.6, 5.84, 2.35], [4.22, 2.11, 5.65], [6.14, 3.73, 4.62], [2.29, 7.17, 4.85], [6.16, 6.49, 7.78], [6.5, 2.26, 1.09], [6.66, 9.78, 0.61], [5.59, 7.22, 1.23], [8.14, 5.04, 6.74], [9.61, 5.45, 9.02], [3.91, 1.95, 0.5], [0.5, 1.16, 10.06], [6.69, 1.25, 3.63], [6.63, 9.27, 8.27], [1.78, 0.68, 1.88], [0.57, 0.18, 7.77], [4.56, 3.02, 2.86], [7.15, 4.47, 9.67], [6.53, 4.72, 2.04], [4.66, 9.99, 6.56], [9.11, 10.05, 3.93], [2.79, 8.8, 7.99], [4.77, 8.9, 3.64], [9.9, 7.71, 2.55], [7.79, 6.15, 4.23], [0.08, 6.17, 6.75], [2.18, 9.74, 5.79], [6.39, 1.53, 6.5], [5.03, 3.78, 7.73], [1.65, 9.35, 10.4], [3.77, 5.17, 0.88], [9.55, 3.22, 0.49], [6.77, 9.39, 5.34], [4.6, 7.4, 6.18], [7.95, 7.28, 9.52], [7.24, 8.31, 2.65], [4.34, 10.05, 1.33], [8.51, 2.32, 7.81], [9.31, 8.76, 0.35], [4.93, 6.19, 3.68], [4.04, 6.82, 9.39], [8.79, 0.18, 6.54], [1.73, 8.88, 2.99], [0.46, 3.52, 6.87], [1.78, 4.27, 9.4], [2.21, 6.3, 7.81], [2.35, 3.33, 4.0], [0.4, 8.15, 8.63], [8.65, 10.41, 9.18], [8.81, 5.73, 1.14], [9.15, 0.64, 1.72], [3.58, 4.92, 5.81], [1.67, 3.19, 1.45], [8.2, 3.1, 2.67], [1.06, 6.48, 10.44], [3.1, 7.77, 0.94], [0.85, 1.46, 5.52]], "Si": [[3.11, 10.11, 7.1], [4.24, 6.68, 0.55]], "Ti": [[5.51, 1.02, 0.32], [8.68, 1.48, 3.37], [6.53, 6.31, 2.9], [8.0, 4.06, 0.86], [7.54, 0.78, 7.91], [8.84, 9.1, 2.24], [1.98, 4.85, 0.71], [6.2, 8.31, 6.8], [0.15, 1.89, 1.17], [10.18, 1.52, 6.92], [4.74, 2.02, 7.53], [4.09, 3.65, 4.68], [2.17, 7.77, 9.53], [9.64, 6.82, 10.44], [0.08, 9.95, 9.42], [0.7, 4.93, 8.07], [9.02, 6.37, 5.56], [3.13, 2.11, 2.08], [0.93, 6.98, 3.46], [7.69, 5.71, 8.53]], "Zr": [[5.23, 0.3, 4.71], [4.26, 5.76, 7.49], [0.54, 3.51, 4.7], [1.51, 0.23, 3.96], [1.27, 7.82, 6.62], [7.41, 3.29, 6.06]]}}, "density": {"method": "The volume that VASP's r²SCAN+rVV10 gave after the learned potential's quench.", "known_error": "It was 4% from the measured density (root mean square) in 45 oxide glasses and dense films.", "g_per_cm3": 4.02}, "thermal_conductivity": {"method": "Calculated by the harmonic theory of Allen and Feldman, in r²SCAN+rVV10 without spin, by our plane-wave PAW DFT code. That relaxed the cell's atoms again at its volume, to 0.003 eV/Å, and found its force constants by perturbation theory, at 500 eV and Γ. They were interpolated to 4×4×4 wavevectors, with the long-ranged forces of the Born charges. A mode's diffusivity sums its couplings to the others by the heat flux, and we gave that sum's delta function a Gaussian's standard deviation of 1.3 meV, which is four spacings of the lower half of the modes. The modes have Bose–Einstein statistics, and the structure is frozen at every temperature. Anharmonicity, the long free paths of sound waves, any electrons' heat and a film's interfaces are left out.", "known_error": "It usually reads low, and it failed its check on films. For about 55 bulk oxide glasses at room temperature, it gave a median 0.8 of the measured value, and 0.65 to 1.1 for eight in ten. About a quarter of those were measured as diffusivities, which we multiplied by our own heat capacities. For 19 oxide and nitride films the median was 0.8 too, but that range was 0.5 to 1.6, and it predicted the changes between one laboratory's films no better than assuming none. In–Zn and In–Ga–Zn oxides read 0.45 to 0.75, and no oxide of Hf or Zr could be checked. Other temperatures are nearly unchecked, and the cold values can be much lower still, as Si₃N₄'s was at 100 K.", "at_300_k_w_per_m_k": 1.11, "along_x_y_and_z_at_300_k_w_per_m_k": [1.14, 1.05, 1.15], "by_temperature_w_per_m_k": {"100 K": 0.484, "150 K": 0.717, "200 K": 0.893, "250 K": 1.02, "300 K": 1.11, "400 K": 1.23, "500 K": 1.3, "600 K": 1.34}}, "dielectric_response": {"method": "Perturbation theory in r²SCAN+rVV10 by our DFT code, on a shifted 2×2×2 mesh, with the ions' part from the harmonic modes at Γ. One soft mode can dominate that part in a cell.", "known_error": "These weren't themselves checked against measurements. In 356 oxide cells both constants were a median 2% above those of a method in VASP, whose static constant erred by about 25% against measured oxides. That one was 1.6 to 1.8 times too high for five of nine films with much La or Zr, and only 0.4 to 0.6 of the four highest measured constants, those of Nb₂O₅, SrTa₂O₆, LaLuO₃ and a bismuth borate.", "electronic_dielectric_constant": 4.71, "static_dielectric_constant": 20.7, "mean_born_charges_e": {"Al": 3.17, "O": -2.44, "Si": 3.74, "Ti": 5.03, "Zr": 5.26}}, "run_times": ["r²SCAN+rVV10 relaxation, perturbation theory with a field and Allen–Feldman sums in our DFT code (99 atoms): 702 s on 16 vCPUs (AMD EPYC)."]}